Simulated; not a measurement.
{"formula": "YPt6Ge", "space_group": "P4/mmm", "property": "orbital make-up of the electronic states", "method": {"name": "r²SCAN, with Löwdin's projections of the states", "program": "our DFT code", "known_error": "In our tests on 61 crystals, our DFT code and VASP agreed within 0.05 eV on a centre and 1 point on a share nine times in ten, but another choice of orbitals often changes a share by 10 to 60% of itself, and typically moves a centre by 0.1 eV, or by 0.3 for an early metal's d and 0.7 for a metal's p."}, "notes": ["Our DFT code projects the states on free atoms' orbitals, made orthogonal by Löwdin's method, and our own script averages over energy, so counts and shares are approximate.", "A shell's centre is the mean energy of the middle 80% of its filled states, over all its element's atoms, and its marks are the means around their 10% and 90% points. Its count includes its share of the bonds, so a formally empty shell has one too.", "Energies are from the Fermi level, and states are counted down to −12 eV, or −17 for Y 4d, Ge 4s and Ge 4p. A shell may have gaps between its marks, so its centre is a mean and needn't be a level. Weight in a distant band can pull a mark far out, and the centre too.", "Densities of states are of both spins, and are converged to about 5%, except beside narrow peaks and in dips. Those at the Fermi level are averaged over about 0.1 eV, so beside a steep edge they take in its tail.", "The rest of the states lies in shells that aren't named, such as most elements' outer s, or in no orbital, as between the atoms. Most metals' empty p shells aren't projected on, so their neighbours' counts and shares take in part of that weight.", "The d shell of Y is wide enough to take in part of the neighbours' states, so its weight in the filled states and at the Fermi level can be too high.", "These states are calculated without spin–orbit coupling, which would split Pt 5d."], "structure": {"cell": {"a": 4.036, "c": 7.96}, "sites": [["Y", "1a", 0, 0, 0], ["Pt", "1c", 0.5, 0.5, 0], ["Pt", "1d", 0.5, 0.5, 0.5], ["Pt", "4i", 0, 0.5, 0.2634], ["Ge", "1b", 0, 0, 0.5]], "relaxed_in": "r²SCAN", "starting_structure": "a calculated one from the Alexandria database"}, "values": {"filled_shells": {"Y 4d": {"electrons_per_atom": 2.2, "centre_eV": -3.58, "lower_mark_eV": -6.1, "upper_mark_eV": -1.3}, "Pt 5d": {"electrons_per_atom": 9.0, "centre_eV": -3.35, "lower_mark_eV": -5.7, "upper_mark_eV": -1.2}, "Ge 4s": {"electrons_per_atom": 1.6, "centre_eV": -8.98, "lower_mark_eV": -11.4, "upper_mark_eV": -1.6}, "Ge 4p": {"electrons_per_atom": 2.5, "centre_eV": -5.41, "lower_mark_eV": -7.5, "upper_mark_eV": -1.6}}, "states_at_the_fermi_level_per_eV_per_atom": 0.47, "mean_states_per_eV_per_atom_in_ranges_from_the_fermi_level": {"−1.5 to 0 eV": 0.69, "−0.3 to 0 eV": 0.67, "0 to 0.3 eV": 0.38, "0 to 1.5 eV": 0.4}, "shares_at_the_fermi_level_percent": {"Pt 5d": 87, "Y 4d": 2, "Ge 4p": 2, "the rest": 8}, "states_at_the_fermi_level_per_eV_per_atom_of_its_element": {"Y 4d": 0.086, "Pt 5d": 0.55, "Ge 4s": 0.015, "Ge 4p": 0.085}}, "ground_state": {"method": "r²SCAN", "program": "our DFT code", "energy_above_hull_meV_per_atom": 107, "magnetic_order": "none"}, "notes_on_the_results": {"notes": ["Within 1.5 eV of the Fermi level the density of states, per eV and atom and averaged over about 0.1 eV, is highest (1.35) at the lower end of that range. Within 1.5 eV of the Fermi level it is lowest (0.16) at +0.50 eV."]}, "run_times": {"this_property": ["Our DFT code, r²SCAN single point with density of states (8 atoms, 405 k-points, 2,304-point k-mesh for the density of states): 11 s on 16 vCPUs (AMD EPYC)."]}}